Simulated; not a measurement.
{"formula": "BaPd2S3", "space_group": "P4_12_12", "property": "spin–orbit splittings at the band edges", "method": {"name": "r²SCAN with spin–orbit coupling", "program": "dft", "known_error": "In our tests on 11 semiconductors with no atom heavier than tellurium, r²SCAN's split-off energies were typically 5% under the measured ones (in Carrier and Wei, arXiv:cond-mat/0403409), while its gaps are usually too narrow, and its spin splittings have had only one test against measurement (Sakano et al., arXiv:1205.3005)."}, "notes": ["The bands, and so the gap, were made self-consistent with spin–orbit coupling, with no atom moved.", "Coordinates of k are in the reciprocal axes of the conventional cell."], "values": {"r²SCAN_gap_without_the_coupling_eV": 0.89, "r²SCAN_gap_with_the_coupling_eV": 0.89, "valence_top_at": "Γ", "conduction_bottom_at": "near k = (0.33, 0.31, 0)", "valence_spin_splitting_meV": 0, "valence_spin_splitting_coefficient_α_eV_Å": "under 0.05", "conduction_spin_splitting_meV": 2}, "structure": {"cell": {"a": 6.755, "c": 12.56}, "sites": [["Ba", "4a", 0.1928, 0.1928, 0], ["Pd", "8b", 0.0024, 0.2507, 0.3747], ["S", "4a", 0.7485, 0.7485, 0], ["S", "8b", 0.1826, 0.2527, 0.7499]], "relaxed_in": "r²SCAN", "starting_structure": "a guess, made by putting other elements into another crystal's structure, and relaxing or resizing it with learned potentials"}, "ground_state": {"method": "r²SCAN", "program": "dft", "energy_above_hull_meV_per_atom": 18, "magnetic_order": "none"}, "notes_on_the_results": {"notes": ["Without the coupling, neither edge is a threefold level that lies clear of the other bands, so no split-off energy is given.", "Spins at the valence edge: the band's two branches lie within 1 meV of each other. Near Γ they have no splitting that is linear in k, or one with a coefficient under 0.05 eV Å. The fit gives about 0.016, which is too small to be resolved here.", "Spins at the conduction edge: the band's two branches lie 2.0 meV apart. The edge is a valley away from the k-points at which time reversal makes them meet, so it has no linear coefficient.", "The remaining notes are on the crystal's structure and ground state.", "At its size, the gap in r²SCAN is typically 20 to 40% too narrow, by our tests, and can be under half the real one."]}, "run_times": {"this_property": ["r²SCAN+SOC single point with band energies (24 atoms, 36 k-points, with a search for the band edges over many further k-points): 2.4 min on 16 vCPUs (AMD EPYC)."]}}